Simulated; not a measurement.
{"material": "amorphous Hf₅₁Zr₃₇Al₁₂ oxide", "family": "amorphous high-κ oxides", "design": {"base": "Hf", "second": "Zr", "second_percent": 37, "third": "Al", "third_percent": 12, "fourth": null, "fourth_percent": 0, "nitrogen": 0}, "nominal_atomic_percent": {"Al": 4.08, "Hf": 17.35, "O": 65.99, "Zr": 12.59}, "method": "The learned potential PET-MAD-S 1.6 cooled 6 melts of about 99 atoms (starting temperature 4400 to 4500 K) at 97 to 290 K/ps, with its pressure corrected to DFT's, to 45% of their starting temperature, and then to 300 K in a few ps. r²SCAN+rVV10 then relaxed each glass's atoms and volume at 0 K. Springs kept the hot anions from pairing. So fast a quench leaves more disorder than a real glass has, and the composition may really crystallise or unmix. VASP then calculated the cells in r²SCAN+rVV10 at one k-point, without spin. A cell counts as relaxed if no force is over 0.15 eV/Å. A learned potential proposes how the ions follow a strain or a field, and directions in which it slides are pinned. That can leave one cell's modulus a fifth too high. The moduli are Voigt's averages, an upper bound. Neighbours are counted within 1.32 times the cation's usual distance to its three nearest anions, and their means are over the cations. The mean bond length averages each kind of bond's median. The formation energy is from the elements' crystals and molecules, whose runs had their own cutoff and k-meshes, with no correction. The electrons' responses are plain r²SCAN's. The spectrum is of independent electrons on a finer mesh, with the empty bands raised by HSE06's shift. Tauc's line is fitted where α is 30,000 to 200,000 per cm, and no gap is given where it ends well below the cells' lowest transitions. The index is at 633 nm, from ε∞ in a finite field, with that spectrum's dispersion.", "check_against_measurements": {"summary": "Against measurements on dense films and bulk glasses of oxides and oxynitrides, this method's mean error, and its root-mean-square error in a change, were: density 1% low and 5% (45 cases); Young's modulus 18% low and 21% (29 cases); index 1% high and 3% (34 cases); dielectric constant κ 3% low and 37% (76 cases); Tauc gap 13% low and 23% (31 cases, and 1 with no value). Over amorphous materials of all sorts, they were 1% high and 2% for 50 bond lengths, and 1% high and 13% for 53 coordination numbers. No formation energy or thermal conductivity was compared.", "properties": {"density": {"bar": "met", "least_change_taken_as_resolved": "12%"}, "Young's modulus": {"bar": "missed, with an error in a change of 21% (23% among films), against a bar of 11% and 64% for predicting no change", "least_change_taken_as_resolved": "26%"}, "refractive index": {"bar": "missed, with an error in a change of 4.1% among films, against a bar of 3.5% and 19% for predicting no change", "least_change_taken_as_resolved": "7%"}, "dielectric constant κ": {"bar": "missed, with an error in a change of 37% (45% among films), against a bar of 15% and 90% for predicting no change", "least_change_taken_as_resolved": "57%"}, "Tauc gap": {"bar": "missed, with an error in a change of 23%, against a bar of 9% and 39% for predicting no change", "least_change_taken_as_resolved": "26%"}, "mean bond length": {"bar": "missed, with an error in a change of 2.7% among films, against a bar of 2% and 22% for predicting no change", "least_change_taken_as_resolved": "4%"}, "mean coordination number": {"bar": "missed, with an error in a change of 13% (15% among films), against a bar of 10% and 69% for predicting no change", "least_change_taken_as_resolved": "17%"}}}, "known_limit": "In the comparison with measurements, five of nine films with much La or Zr had a calculated κ of 1.6 to 1.8 times the measured one, though two of LaLuO₃ had a third too little. So a rise in κ that comes from adding either may not be real.", "density_g_per_cm3": {"mean": 7.45, "standard_error": 0.048, "cells": 6}, "youngs_modulus_gpa": {"mean": 151.827, "standard_error": 8.643, "cells": 6}, "refractive_index": {"mean": 2.11, "standard_error": 0.005, "cells": 4}, "static_dielectric_constant": {"mean": 20.845, "standard_error": 0.608, "cells": 4}, "tauc_gap_ev": {"mean": 5.313, "standard_error": 0.094, "cells": 4}, "mean_coordination": {"mean": 6.302, "standard_error": 0.009, "cells": 6}, "mean_bond_length_angstrom": {"mean": 2.094, "standard_error": 0.003, "cells": 6}, "formation_energy_ev_per_atom": {"mean": -3.655, "standard_error": 0.009, "cells": 6}, "reuss_lower_bound_on_youngs_modulus_gpa": 139.407, "neighbours": {"Al": {"O": {"number": 4.75, "median_distance_angstrom": 1.827}}, "Hf": {"O": {"number": 6.485, "median_distance_angstrom": 2.107}}, "O": {"Al": {"number": 0.291, "median_distance_angstrom": 1.827}, "Hf": {"number": 1.704, "median_distance_angstrom": 2.107}, "Zr": {"number": 1.253, "median_distance_angstrom": 2.138}}, "Zr": {"O": {"number": 6.547, "median_distance_angstrom": 2.138}}}, "spectrum": {"note": "Near and below the gap it includes the defect states that so fast a quench leaves.", "photon_energy_ev": [4.3, 4.8, 5.3, 5.8, 6.3, 6.8, 7.3, 7.8, 8.3], "epsilon_2": [0.0, 0.0, 0.032, 0.385, 1.354, 2.809, 4.095, 5.019, 5.465]}, "notes_on_the_results": {"remarks": ["1 of the 6 melts showed Bragg peaks at first, and ended amorphous only when cooled again, faster.", "HSE06's highest filled and lowest empty levels at Γ, which may be a defect's, lie 5.37, 5.43, 5.12, 5.27 eV apart in the cells. It puts the six levels on each side of the gap 1.14 eV further apart, on average, than r²SCAN does.", "Tauc's line is fitted to the cells' mean r²SCAN spectrum of independent electrons, raised by that much, where α is 30,000 to 200,000 cm⁻¹. α first reaches 10,000 cm⁻¹ at 5.50 eV and 100,000 cm⁻¹ at 6.10 eV.", "The cells' own indices are 2.101, 2.110, 2.124, 2.104, and those cells' mean density is 7.507 g/cm³."]}, "run_times": ["melt and quench on the learned potential PET-MAD-S 1.6 (with VASP's single points, to correct its pressure), 6 runs (97 to 100 atoms): 5,857 to 8,966 s each on 4 vCPUs (AMD EPYC).", "r²SCAN+rVV10 relaxation in VASP, 6 runs (97 to 100 atoms): 209 to 428 s each on 16 vCPUs (AMD EPYC, Intel Xeon).", "r²SCAN response to a field in VASP, 4 runs (97 to 100 atoms): 1,345 to 2,292 s each on 16 vCPUs (AMD EPYC).", "r²SCAN+rVV10 force constants in VASP, 4 runs (97 to 100 atoms): 512 to 853 s each on 16 vCPUs (AMD EPYC, Intel Xeon).", "r²SCAN+rVV10 elastic constants in VASP, 6 runs (97 to 100 atoms): 871 to 1,222 s each on 16 vCPUs (AMD EPYC).", "HSE06 levels in VASP, 4 runs (97 to 100 atoms): 189 to 272 s each on 16 vCPUs (AMD EPYC, Intel Xeon).", "r²SCAN optical spectrum in VASP, 4 runs (97 to 100 atoms): 585 to 787 s each on 16 vCPUs (AMD EPYC)."]}